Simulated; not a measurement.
{"formula": "Zr8C3ON4", "space_group": "R-3m", "property": "Bader charges", "method": {"name": "r²SCAN, with Bader's analysis of the density", "program": "our DFT code", "known_error": "In our tests on over 100 crystals, our DFT code's and VASP's mean charges of an element differed by 0.01 e in the median, and by about 0.3 e at most, in perchlorates, where our DFT code's match a calculation with all the electrons."}, "notes": ["A Bader charge is not an oxidation state: in a salt it's usually smaller, and in an alloy it also counts how the atoms share the space.", "Our own script averages the atoms' charges, and gives any maximum of the density on a bond between two like atoms of a non-metal or metalloid to those atoms.", "Electrons between the atoms, as in an electride, count as an atom's unless the density has a maximum there."], "structure": {"cell": {"a": 6.562, "c": 16.024}, "sites": [["Zr", "6c", 0, 0, 0.2495], ["Zr", "18h", 0.1614, 0.8386, 0.0826], ["C", "9d", 0.5, 0, 0.5], ["O", "3b", 0, 0, 0.5], ["N", "3a", 0, 0, 0], ["N", "9e", 0.5, 0, 0]], "relaxed_in": "r²SCAN", "starting_structure": "a calculated one from the Alexandria database"}, "values": {"mean_charges_e": {"Zr": 1.98, "C": -2.19, "O": -1.51, "N": -1.94}, "mean_basin_volumes_Å3": {"Zr": 11.6, "C": 14.2, "O": 11.9, "N": 12.9}}, "ground_state": {"method": "r²SCAN", "program": "our DFT code", "energy_above_hull_meV_per_atom": 20, "magnetic_order": "none"}, "run_times": {"this_property": ["Our DFT code, r²SCAN single point with Bader charges (16 atoms, 10×10×10 k-mesh): 15 s on 16 vCPUs (AMD EPYC)."]}}